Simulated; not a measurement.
{"material": "amorphous Al₅₉La₄₁ oxide", "nominal_atomic_percent": {"Al": 23.6, "La": 16.4, "O": 60.0}, "how_its_cells_were_made": "The learned potential PET-MAD-S 1.6 cooled 6 melts of about 100 atoms (starting temperature 3500 to 3800 K) at 76 to 83 K/ps, with its pressure corrected to DFT's, to 45% of their starting temperature, and then to 300 K in a few ps. VASP, in r²SCAN+rVV10 without spin, then relaxed each glass's atoms and volume at 0 K. Springs kept the hot anions from pairing. So fast a quench leaves more disorder than a real glass has, and the composition may really crystallise or unmix.", "cell": "Number 6 of 6. One cell's values scatter about the glass's.", "atoms_in_the_cell": {"Al": 24, "La": 16, "O": 60}, "structure": {"method": "A learned potential's quench, last relaxed in r²SCAN+rVV10 by our DFT code.", "cubic_cell_side_angstrom": 11.013, "positions_angstrom": {"Al": [[6.21, 5.63, 0.52], [0.42, 3.01, 10.18], [9.34, 3.51, 8.28], [1.48, 0.37, 7.85], [1.58, 0.07, 10.9], [7.21, 9.43, 5.77], [0.38, 10.56, 3.58], [5.77, 0.07, 10.25], [3.46, 6.24, 8.02], [10.59, 5.7, 3.76], [8.35, 2.13, 5.86], [4.19, 6.14, 2.4], [5.3, 8.67, 0.96], [10.21, 9.65, 6.46], [9.22, 0.41, 8.56], [5.8, 3.52, 6.38], [2.35, 5.42, 10.78], [6.5, 0.72, 7.75], [1.33, 3.58, 7.43], [6.79, 5.46, 8.71], [9.79, 10.05, 0.53], [3.31, 10.55, 2.26], [10.97, 2.66, 4.59], [6.0, 6.66, 6.11]], "La": [[1.94, 8.18, 5.53], [7.61, 2.55, 10.8], [7.83, 8.55, 9.35], [0.55, 8.36, 9.28], [6.85, 0.54, 2.79], [10.15, 1.95, 1.9], [4.07, 9.46, 8.12], [7.39, 4.43, 3.57], [3.08, 1.28, 4.97], [9.59, 5.95, 0.15], [4.15, 3.1, 8.88], [8.4, 8.27, 2.95], [3.9, 2.88, 1.53], [1.56, 7.78, 1.84], [3.07, 4.79, 4.92], [9.51, 6.45, 6.73]], "O": [[4.41, 7.12, 6.75], [9.03, 3.64, 6.58], [2.76, 0.65, 1.03], [9.61, 7.05, 9.03], [9.68, 10.07, 9.63], [4.12, 2.93, 6.21], [5.38, 4.78, 7.9], [2.92, 3.07, 3.51], [7.84, 10.17, 4.33], [2.08, 3.67, 10.55], [8.23, 0.8, 7.03], [6.57, 9.37, 1.9], [7.22, 6.63, 7.44], [5.26, 6.94, 1.26], [2.83, 5.59, 1.44], [4.84, 0.62, 8.85], [7.31, 0.2, 9.31], [4.43, 0.52, 3.21], [8.72, 0.5, 0.78], [10.22, 10.21, 2.36], [1.09, 3.16, 5.78], [0.47, 1.39, 10.82], [8.6, 9.05, 6.85], [6.66, 7.89, 5.08], [0.78, 1.25, 3.79], [2.06, 10.52, 9.28], [10.19, 3.67, 0.25], [6.0, 10.25, 6.82], [2.47, 10.55, 6.62], [8.99, 8.42, 0.55], [0.07, 8.19, 6.97], [1.01, 6.58, 10.78], [9.44, 2.03, 9.15], [2.04, 9.89, 3.36], [10.58, 6.74, 2.34], [10.77, 0.02, 7.47], [8.18, 4.47, 9.16], [10.66, 3.97, 3.44], [3.63, 5.8, 9.68], [3.67, 9.08, 1.4], [2.46, 7.75, 8.07], [5.1, 4.69, 2.71], [0.68, 9.64, 0.38], [3.31, 6.94, 3.7], [8.99, 6.14, 4.42], [1.9, 2.06, 8.12], [6.79, 2.55, 5.15], [0.04, 3.98, 8.58], [7.68, 5.59, 1.51], [5.5, 9.33, 10.3], [10.92, 9.57, 4.9], [9.42, 1.85, 4.54], [5.7, 1.2, 0.54], [5.63, 4.04, 10.93], [7.82, 2.65, 2.12], [0.79, 6.21, 4.95], [6.3, 2.47, 7.78], [2.51, 4.87, 7.37], [5.87, 5.06, 5.39], [6.76, 6.51, 10.1]]}}, "density": {"method": "The volume that VASP's r²SCAN+rVV10 gave after the learned potential's quench.", "known_error": "It was 4% from the measured density (root mean square) in 45 oxide glasses and dense films.", "g_per_cm3": 4.76}, "thermal_conductivity": {"method": "Calculated by the harmonic theory of Allen and Feldman, in r²SCAN+rVV10 without spin, by our plane-wave PAW DFT code. That relaxed the cell's atoms again at its volume, to 0.003 eV/Å, and found its force constants by perturbation theory, at 500 eV and Γ. They were interpolated to 4×4×4 wavevectors, with the long-ranged forces of the Born charges. A mode's diffusivity sums its couplings to the others by the heat flux, and we gave that sum's delta function a Gaussian's standard deviation of 1.2 meV, which is four spacings of the lower half of the modes. The modes have Bose–Einstein statistics, and the structure is frozen at every temperature. Anharmonicity, the long free paths of sound waves, any electrons' heat and a film's interfaces are left out.", "known_error": "It usually reads low, and it failed its check on films. For about 55 bulk oxide glasses at room temperature, it gave a median 0.8 of the measured value, and 0.65 to 1.1 for eight in ten. About a quarter of those were measured as diffusivities, which we multiplied by our own heat capacities. For 19 oxide and nitride films the median was 0.8 too, but that range was 0.5 to 1.6, and it predicted the changes between one laboratory's films no better than assuming none. In–Zn and In–Ga–Zn oxides read 0.45 to 0.75, and no oxide of Hf or Zr could be checked. Other temperatures are nearly unchecked, and the cold values can be much lower still, as Si₃N₄'s was at 100 K.", "cautions": ["Some of these results are doubtful; see the notes after them."], "at_300_k_w_per_m_k": 0.881, "along_x_y_and_z_at_300_k_w_per_m_k": [0.873, 0.899, 0.872], "by_temperature_w_per_m_k": {"100 K": 0.422, "150 K": 0.598, "200 K": 0.725, "250 K": 0.816, "300 K": 0.881, "400 K": 0.963, "500 K": 1.01, "600 K": 1.04}, "notes_on_the_results": {"cautions": ["In this cell, some interpolated modes away from Γ are imaginary, and are left out."]}}, "dielectric_response": {"method": "Perturbation theory in r²SCAN+rVV10 by our DFT code, on a shifted 2×2×2 mesh, with the ions' part from the harmonic modes at Γ. One soft mode can dominate that part in a cell.", "known_error": "These weren't themselves checked against measurements. In 356 oxide cells both constants were a median 2% above those of a method in VASP, whose static constant erred by about 25% against measured oxides. That one was 1.6 to 1.8 times too high for five of nine films with much La or Zr, and only 0.4 to 0.6 of the four highest measured constants, those of Nb₂O₅, SrTa₂O₆, LaLuO₃ and a bismuth borate.", "electronic_dielectric_constant": 3.47, "static_dielectric_constant": 21.0, "mean_born_charges_e": {"Al": 2.69, "La": 3.98, "O": -2.14}}, "run_times": ["r²SCAN+rVV10 relaxation, perturbation theory with a field and Allen–Feldman sums in our DFT code (100 atoms): 414 s on 16 vCPUs (AMD EPYC)."]}